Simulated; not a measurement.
{"material": "ScRh₃ on ZnO(0001)", "family": "contacts to zinc oxide and gallium oxide", "design": {"semiconductor": "ZnO", "face": "(0001)", "contact": "ScRh3"}, "name": "ScRh₃ on ZnO(0001)", "semiconductor": "ZnO", "semiconductor_face": "(0001)", "contact": "ScRh3", "contact_structure": "relaxed from COD 2310176", "contact_space_group": "Pm-3m", "spin": "none, so any magnetic order is left out", "terminating_element": null, "segregated_element": null, "method": "Periodic cells of alternating semiconductor and contact, each with two interfaces and its own orientation of the contact, which takes the strain. The learned potential PET-MAD chose each cell's endings and arrangement. Our DFT code then relaxed all but the semiconductor's middle in r²SCAN (PAW, 480 eV). A barrier joins r²SCAN's Fermi level to the bulk's HSE06 band edges through the electrostatic potential in that middle, with spin–orbit coupling in the valence edge. It is the named face's, and the interface energy is the mean of that face's and the opposite one's. The interface energy is against the bulk semiconductor and the strained contact, whose strain energy is the learned potential's, at the chemical potentials given, which are in the middle of any range that is left free, and against the pure element for any added atoms. That with no reservoir has each cell at the potentials that favour it least, of those that the two crystals allow. A relaxation has settled once its forces are under 0.12 eV/Å and the next step promises under 0.03 eV, or once they are under 0.35 eV/Å and two steps have gained under 0.03 eV.", "check_against_measurements": {"summary": "This method failed its comparison with measurements on such contacts. Against published electron barriers of 28 contacts on ZnO and β-Ga₂O₃, it was 0.57 eV off (root mean square), and 0.28 eV too low on average. The difference between two contacts was 0.75 eV off, which is worse than the 0.25 eV of predicting none, as it makes barriers vary with the metal far more than measured ones do. Compounds and interface energies are unchecked. That comparison came before the search was made to favour stoichiometric faces, and a rerun of most of its cases was still worse than predicting none. The calculated gaps of ZnO and β-Ga₂O₃ are only 2.50 and 4.19 eV, against a measured 3.35 (as quoted in Allen's thesis, University of Canterbury, 2008) and 4.88 (as quoted by Mock et al., Physical Review B 96, 245205, 2017), so hole barriers are probably too low. So these values are this method's, and aren't known to be a real contact's.", "properties": {}}, "notes": ["on this polar face the barrier is rough, as the potential's slope in the semiconductor's middle is followed in a straight line to the face", "every interface is clean and at 0 K; the search lets the outer 3 to 4 Å of each crystal mix, which for a reactive metal can take up most or all of the contact, as that may be only 11 Å thick", "the search is short and can miss the lowest arrangement, and the barriers have no image lowering or band bending", "the k-mesh is shifted to leave out the zone's centre, so states at a band's very edge aren't sampled; a negative barrier means that the Fermi level lies in the band, and its size is rough", "VASP supplied the band edges' small steps from the k-mesh to the true extrema, and the spin–orbit shift", "in choosing the cells, any more or less O than a stoichiometric face has was priced at whichever end of the semiconductor's range of chemical potentials favours it least", "the search could add or remove outer atoms, so the element that meets the contact needn't be the one that usually ends this face"], "caution": "Some of these results are doubtful; see the notes after them.", "electron_barrier_eV": -0.31, "hole_barrier_eV": 2.81, "hse06_band_gap_eV": 2.5, "interface_energy_J_per_m2": -1.24, "interface_energy_with_no_reservoir_J_per_m2": 1.07, "values_are": "means over the cells", "cells_without_a_result": 0, "barrier_standard_error_eV": 0.19, "barrier_standard_error_is": "from the 0.27 eV by which such a contact's cells usually scatter", "chemical_potentials_against_the_elements_eV": {"Zn": -1.64, "O": -1.64, "Sc": -1.31, "Rh": -0.44}, "cells": [{"contact_face": "(111)", "contact_strains_percent": [1.8, 1.8], "area_angstrom2": 27.3, "formula": "O28Rh16Sc9Zn26", "electron_barrier_eV": -0.39, "hole_barrier_eV": 2.89, "interface_energy_J_per_m2": -1.17, "rough_electron_barrier_at_the_opposite_face_eV": 0.11, "depth_of_the_deepest_atom_whose_bonding_differs_from_the_bulks_angstrom": 5.1, "k_mesh": [6, 6, 1], "largest_force_eV_per_angstrom": 0.123, "relaxation_settled": true, "thickest_mixed_layer_angstrom": 1.2, "contact_atoms": 25, "contact_atoms_over_3.6_angstrom_from_the_semiconductors": 12, "structure_from_the_learned_potential": {"lattice_angstrom": [[0.0, 5.61, 0.0], [-4.858, -2.805, 0.0], [1.521, -1.035, 39.406]], "species": ["Rh", "Rh", "Sc", "Rh", "Rh", "O", "Sc", "Sc", "O", "O", "O", "Zn", "Zn", "Zn", "O", "O", "O", "Zn", "Zn", "Zn", "O", "O", "O", "Zn", "Zn", "Zn", "O", "O", "O", "Zn", "Zn", "Zn", "O", "O", "O", "Zn", "Zn", "Zn", "O", "O", "O", "Zn", "Zn", "Zn", "O", "O", "O", "Zn", "Zn", "Zn", "Zn", "Zn", "O", "O", "O", "Zn", "Zn", "O", "O", "O", "Sc", "Sc", "Zn", "Rh", "Rh", "Sc", "Rh", "Sc", "Rh", "Rh", "Rh", "Rh", "Rh", "Sc", "Rh", "Rh", "Rh", "Sc", "Rh"], "cartesian_positions_angstrom": [[-0.769, 1.18, -15.38], [-3.413, -0.42, -15.286], [-3.3, 2.39, -15.217], [-0.97, 3.977, -15.167], [-1.872, 0.253, -13.417], [-3.142, 1.991, -13.237], [-4.782, 1.051, -12.465], [-3.165, 3.677, -12.137], [-3.946, -0.322, -11.24], [-1.537, 3.493, -11.084], [-4.343, 2.462, -10.952], [-0.559, 1.866, -10.114], [-1.375, -0.447, -10.066], [-2.977, 1.414, -10.029], [-0.017, 1.898, -8.202], [-1.59, 4.678, -8.153], [-3.251, 1.844, -8.116], [-4.833, -2.778, -7.505], [-1.635, 2.822, -7.503], [-3.246, -0.043, -7.5], [-3.242, -0.005, -5.538], [0.0, 0.006, -5.54], [-1.619, 2.808, -5.539], [-0.005, 1.871, -4.897], [-1.617, 4.677, -4.902], [-3.241, 1.867, -4.906], [0.0, 1.87, -2.929], [-1.619, 4.675, -2.929], [-3.239, 1.87, -2.929], [-3.239, 0.0, -2.296], [0.0, 0.0, -2.296], [-1.619, 2.805, -2.296], [-3.239, 0.0, -0.316], [0.0, 0.0, -0.316], [-1.619, 2.805, -0.316], [0.0, 1.87, 0.316], [-1.619, 4.675, 0.316], [-3.239, 1.87, 0.316], [0.0, 1.87, 2.296], [-1.619, 4.675, 2.296], [-3.239, 1.87, 2.296], [-3.239, 0.0, 2.929], [0.0, 0.0, 2.929], [-1.619, 2.805, 2.929], [-3.24, 0.006, 4.919], [0.001, -0.003, 4.919], [-1.628, 2.804, 4.922], [-0.0, 1.871, 5.49], [-1.623, 4.677, 5.495], [-3.243, 1.87, 5.702], [0.2, 5.502, 7.805], [-1.817, 2.695, 7.792], [-4.858, -0.928, 7.568], [-1.616, 4.681, 7.575], [-3.232, 1.894, 9.042], [-3.236, 0.236, 7.804], [-3.096, 2.052, 10.91], [-2.983, -1.709, 11.632], [-1.376, 1.162, 11.716], [-4.558, 1.122, 12.0], [-1.415, -0.764, 12.344], [-4.5, -0.813, 12.566], [-2.335, 1.664, 13.455], [-2.604, -0.103, 15.102], [-0.254, 1.42, 15.07], [-0.107, 4.201, 15.31], [-2.694, 2.979, 15.364], [-1.803, 1.403, 17.401], [-4.203, -0.039, 17.416], [-4.242, -2.811, 17.499], [-1.755, -1.372, 17.498], [-1.007, 0.031, 19.706], [-3.418, 1.386, 19.664], [-3.412, -1.399, 19.705], [-0.973, 2.804, 19.659], [-2.567, 2.754, 21.873], [-0.19, 1.415, 21.913], [-0.177, 4.212, 21.894], [-2.634, -0.011, 21.952]]}, "structure_relaxed_in_r2scan": {"lattice_angstrom": [[0.0, 5.61, 0.0], [-4.858, -2.805, 0.0], [1.486, -0.939, 39.383]], "species": ["Rh", "Rh", "Sc", "Rh", "Rh", "O", "Sc", "Sc", "O", "O", "O", "Zn", "Zn", "Zn", "O", "O", "O", "Zn", "Zn", "Zn", "O", "O", "O", "Zn", "Zn", "Zn", "O", "O", "O", "Zn", "Zn", "Zn", "O", "O", "O", "Zn", "Zn", "Zn", "O", "O", "O", "Zn", "Zn", "Zn", "O", "O", "O", "Zn", "Zn", "Zn", "Zn", "Zn", "O", "O", "O", "Zn", "Zn", "O", "O", "O", "Sc", "Sc", "Zn", "Rh", "Rh", "Sc", "Rh", "Sc", "Rh", "Rh", "Rh", "Rh", "Rh", "Sc", "Rh", "Rh", "Rh", "Sc", "Rh"], "cartesian_positions_angstrom": [[-0.784, 1.034, -15.36], [-3.364, -0.476, -15.303], [-3.269, 2.317, -15.203], [-0.934, 3.896, -15.151], [-1.927, 0.208, -13.345], [-3.142, 1.977, -13.213], [-4.827, 1.095, -12.451], [-3.164, 3.681, -12.134], [-3.986, -0.321, -11.288], [-1.563, 3.502, -11.028], [-4.352, 2.475, -10.941], [-0.572, 1.9, -10.116], [-1.39, -0.411, -10.071], [-2.994, 1.429, -10.029], [-0.005, 1.919, -8.192], [-1.588, 4.688, -8.135], [-3.259, 1.869, -8.098], [-4.844, -2.754, -7.511], [-1.632, 2.83, -7.511], [-3.232, -0.018, -7.506], [-3.239, -0.001, -5.531], [0.003, 0.017, -5.532], [-1.62, 2.814, -5.533], [-0.004, 1.882, -4.902], [-1.613, 4.684, -4.908], [-3.24, 1.874, -4.913], [0.0, 1.87, -2.929], [-1.619, 4.675, -2.929], [-3.239, 1.87, -2.929], [-3.239, 0.0, -2.296], [0.0, 0.0, -2.296], [-1.619, 2.805, -2.296], [-3.239, 0.0, -0.316], [0.0, 0.0, -0.316], [-1.619, 2.805, -0.316], [0.0, 1.87, 0.316], [-1.619, 4.675, 0.316], [-3.239, 1.87, 0.316], [0.0, 1.87, 2.296], [-1.619, 4.675, 2.296], [-3.239, 1.87, 2.296], [-3.239, 0.0, 2.929], [0.0, 0.0, 2.929], [-1.619, 2.805, 2.929], [-3.228, 0.009, 4.912], [0.013, 0.0, 4.911], [-1.615, 2.804, 4.914], [0.012, 1.873, 5.512], [-1.61, 4.678, 5.514], [-3.231, 1.871, 5.7], [0.227, 5.498, 7.816], [-1.794, 2.696, 7.819], [-4.838, -0.931, 7.589], [-1.598, 4.68, 7.594], [-3.202, 1.874, 9.038], [-3.22, 0.226, 7.841], [-3.105, 2.007, 10.927], [-3.012, -1.735, 11.596], [-1.394, 1.11, 11.713], [-4.612, 1.052, 11.873], [-1.434, -0.825, 12.314], [-4.527, -0.84, 12.548], [-2.307, 1.605, 13.492], [-2.67, -0.111, 15.138], [-0.268, 1.41, 15.09], [-0.133, 4.194, 15.355], [-2.715, 2.982, 15.347], [-1.81, 1.386, 17.378], [-4.224, -0.028, 17.45], [-4.245, -2.824, 17.501], [-1.759, -1.4, 17.51], [-1.007, 0.035, 19.702], [-3.412, 1.387, 19.665], [-3.412, -1.409, 19.701], [-0.978, 2.794, 19.67], [-2.584, 2.77, 21.884], [-0.189, 1.421, 21.917], [-0.178, 4.202, 21.88], [-2.621, 0.012, 21.93]]}}, {"contact_face": "(100)", "contact_strains_percent": [1.8, -2.0], "area_angstrom2": 45.4, "formula": "O44Rh28Sc14Zn40", "electron_barrier_eV": -0.24, "hole_barrier_eV": 2.74, "interface_energy_J_per_m2": -1.31, "rough_electron_barrier_at_the_opposite_face_eV": -0.56, "k_mesh": [6, 4, 1], "largest_force_eV_per_angstrom": 0.07, "relaxation_settled": true, "thickest_mixed_layer_angstrom": 0.3, "contact_atoms": 42, "contact_atoms_over_3.6_angstrom_from_the_semiconductors": 27, "structure_from_the_learned_potential": {"lattice_angstrom": [[0.0, 5.61, 0.0], [-8.097, -2.805, 0.0], [-1.653, 1.164, 35.852]], "species": ["Rh", "Rh", "Rh", "Rh", "Rh", "Rh", "Sc", "Sc", "Sc", "Sc", "Rh", "O", "O", "O", "O", "O", "Zn", "Zn", "Zn", "Zn", "Zn", "O", "O", "O", "O", "O", "Zn", "Zn", "Zn", "Zn", "Zn", "O", "O", "O", "O", "O", "Zn", "Zn", "Zn", "Zn", "Zn", "O", "O", "O", "O", "O", "Zn", "Zn", "Zn", "Zn", "Zn", "O", "O", "O", "O", "O", "Zn", "Zn", "Zn", "Zn", "Zn", "O", "O", "O", "O", "O", "Zn", "Zn", "Zn", "Zn", "Zn", "O", "O", "O", "O", "O", "Zn", "Zn", "Zn", "Zn", "Zn", "Zn", "Zn", "O", "O", "O", "O", "Zn", "O", "Zn", "Zn", "Sc", "O", "O", "O", "O", "Sc", "Sc", "Sc", "Rh", "Rh", "Rh", "Rh", "Rh", "Rh", "Rh", "Rh", "Rh", "Sc", "Sc", "Sc", "Rh", "Rh", "Rh", "Rh", "Rh", "Rh", "Rh", "Rh", "Rh", "Sc", "Sc", "Sc", "Rh", "Rh", "Rh"], "cartesian_positions_angstrom": [[-7.179, 2.499, -14.625], [-1.742, -0.268, -14.529], [-1.697, 2.638, -14.489], [-7.185, -0.216, -14.481], [-4.432, -0.387, -14.43], [-4.427, 2.421, -14.41], [-6.078, -1.802, -12.641], [-2.398, 1.152, -12.445], [-0.415, 4.286, -12.421], [-5.378, 0.948, -12.377], [-3.243, 3.814, -12.386], [-6.66, 2.224, -11.544], [-1.045, 0.374, -11.165], [-3.894, 0.905, -10.993], [-6.256, -0.533, -10.985], [-0.556, 3.338, -10.602], [-4.491, -0.872, -10.161], [-8.031, -1.261, -10.143], [-3.448, 2.512, -10.072], [-1.989, 4.56, -10.079], [-6.953, 1.24, -9.898], [-3.24, 1.944, -8.213], [-4.84, -0.899, -8.208], [-8.053, -1.005, -8.189], [-6.489, 1.81, -8.156], [-1.643, 4.705, -8.16], [-1.572, 2.803, -7.545], [-4.885, 2.832, -7.527], [-3.245, 0.08, -7.516], [-0.021, 5.573, -7.466], [-6.454, -0.084, -7.449], [-6.474, -0.004, -5.518], [-3.246, 0.023, -5.557], [-4.861, 2.804, -5.574], [-0.003, -0.01, -5.525], [-1.611, 2.804, -5.574], [-0.011, 1.865, -4.886], [-4.844, -0.94, -4.889], [-6.471, 1.871, -4.888], [-1.636, 4.668, -4.897], [-3.235, 1.886, -4.897], [0.0, 1.87, -2.929], [-4.858, -0.935, -2.929], [-6.478, 1.87, -2.929], [-1.619, 4.675, -2.929], [-3.239, 1.87, -2.929], [-6.478, 0.0, -2.296], [-3.239, 0.0, -2.296], [-4.858, 2.805, -2.296], [0.0, 0.0, -2.296], [-1.619, 2.805, -2.296], [-6.478, 0.0, -0.316], [-3.239, 0.0, -0.316], [-4.858, 2.805, -0.316], [0.0, 0.0, -0.316], [-1.619, 2.805, -0.316], [0.0, 1.87, 0.316], [-4.858, -0.935, 0.316], [-6.478, 1.87, 0.316], [-1.619, 4.675, 0.316], [-3.239, 1.87, 0.316], [0.0, 1.87, 2.296], [-4.858, -0.935, 2.296], [-6.478, 1.87, 2.296], [-1.619, 4.675, 2.296], [-3.239, 1.87, 2.296], [-6.478, 0.0, 2.929], [-3.239, 0.0, 2.929], [-4.858, 2.805, 2.929], [0.0, 0.0, 2.929], [-1.619, 2.805, 2.929], [-6.431, 0.007, 4.942], [-3.255, 0.056, 4.927], [-4.871, 2.787, 4.924], [0.026, -0.016, 4.937], [-1.65, 2.808, 4.897], [-0.004, 1.899, 5.38], [-4.81, -0.978, 5.526], [-6.452, 1.872, 5.608], [-1.653, 4.678, 5.421], [-3.257, 1.916, 5.62], [-0.197, 0.069, 7.837], [-4.205, 3.118, 8.932], [-4.708, -1.058, 7.526], [-8.103, -0.914, 7.364], [-3.159, 2.001, 7.622], [-6.637, 1.775, 7.628], [-6.39, -0.252, 7.904], [-1.724, 4.667, 7.393], [-1.492, 2.884, 8.16], [-3.243, 0.127, 8.05], [-6.522, 1.902, 9.696], [-6.211, -0.087, 9.938], [-0.995, 3.172, 10.025], [-3.144, -0.13, 9.983], [-8.151, 3.138, 9.972], [-4.623, -0.162, 11.216], [-7.738, -0.768, 11.129], [-1.577, 4.87, 11.004], [-2.246, 2.252, 11.695], [-4.755, -2.956, 11.493], [-7.265, 2.198, 12.122], [-3.433, 0.987, 13.499], [-0.763, 3.542, 13.474], [-6.006, 0.754, 13.587], [-3.394, 3.861, 13.478], [-5.985, 3.859, 13.518], [-0.8, 0.849, 13.47], [-2.031, 5.084, 15.517], [-7.48, -0.558, 15.522], [-4.747, 2.312, 15.521], [-2.07, 2.269, 15.523], [-7.442, 2.263, 15.406], [-4.727, -0.536, 15.55], [-0.689, 0.864, 17.435], [-6.106, 0.878, 17.458], [-3.398, 3.67, 17.476], [-3.408, 0.888, 17.473], [-0.685, 3.674, 17.425], [-6.104, 3.658, 17.468], [-2.051, 5.096, 19.313], [-7.436, -0.543, 19.391], [-4.756, 2.286, 19.416], [-2.061, 2.313, 19.446], [-7.42, 2.237, 19.47], [-4.755, -0.535, 19.411]]}, "structure_relaxed_in_r2scan": {"lattice_angstrom": [[0.0, 5.61, 0.0], [-8.097, -2.805, 0.0], [-1.647, 1.165, 35.817]], "species": ["Rh", "Rh", "Rh", "Rh", "Rh", "Rh", "Sc", "Sc", "Sc", "Sc", "Rh", "O", "O", "O", "O", "O", "Zn", "Zn", "Zn", "Zn", "Zn", "O", "O", "O", "O", "O", "Zn", "Zn", "Zn", "Zn", "Zn", "O", "O", "O", "O", "O", "Zn", "Zn", "Zn", "Zn", "Zn", "O", "O", "O", "O", "O", "Zn", "Zn", "Zn", "Zn", "Zn", "O", "O", "O", "O", "O", "Zn", "Zn", "Zn", "Zn", "Zn", "O", "O", "O", "O", "O", "Zn", "Zn", "Zn", "Zn", "Zn", "O", "O", "O", "O", "O", "Zn", "Zn", "Zn", "Zn", "Zn", "Zn", "Zn", "O", "O", "O", "O", "Zn", "O", "Zn", "Zn", "Sc", "O", "O", "O", "O", "Sc", "Sc", "Sc", "Rh", "Rh", "Rh", "Rh", "Rh", "Rh", "Rh", "Rh", "Rh", "Sc", "Sc", "Sc", "Rh", "Rh", "Rh", "Rh", "Rh", "Rh", "Rh", "Rh", "Rh", "Sc", "Sc", "Sc", "Rh", "Rh", "Rh"], "cartesian_positions_angstrom": [[-7.182, 2.496, -14.597], [-1.728, -0.255, -14.51], [-1.702, 2.64, -14.46], [-7.19, -0.228, -14.463], [-4.415, -0.393, -14.404], [-4.426, 2.465, -14.395], [-6.102, -1.785, -12.654], [-2.384, 1.154, -12.448], [-0.42, 4.286, -12.421], [-5.363, 0.963, -12.414], [-3.269, 3.803, -12.323], [-6.656, 2.219, -11.562], [-1.042, 0.385, -11.156], [-3.905, 0.889, -10.995], [-6.266, -0.527, -10.977], [-0.519, 3.367, -10.575], [-4.497, -0.886, -10.187], [-8.037, -1.238, -10.148], [-3.45, 2.503, -10.096], [-1.992, 4.553, -10.095], [-6.916, 1.262, -9.909], [-3.238, 1.931, -8.222], [-4.844, -0.907, -8.21], [-8.057, -1.012, -8.187], [-6.487, 1.805, -8.154], [-1.651, 4.701, -8.156], [-1.579, 2.802, -7.555], [-4.872, 2.83, -7.537], [-3.252, 0.068, -7.524], [-0.023, 5.567, -7.475], [-6.457, -0.087, -7.456], [-6.479, -0.014, -5.52], [-3.245, 0.015, -5.56], [-4.866, 2.807, -5.576], [-0.002, -0.013, -5.528], [-1.614, 2.801, -5.582], [-0.015, 1.862, -4.891], [-4.845, -0.94, -4.892], [-6.472, 1.866, -4.894], [-1.636, 4.666, -4.903], [-3.238, 1.883, -4.904], [0.0, 1.87, -2.929], [-4.858, -0.935, -2.929], [-6.478, 1.87, -2.929], [-1.619, 4.675, -2.929], [-3.239, 1.87, -2.929], [-6.478, 0.0, -2.296], [-3.239, 0.0, -2.296], [-4.858, 2.805, -2.296], [0.0, 0.0, -2.296], [-1.619, 2.805, -2.296], [-6.478, 0.0, -0.316], [-3.239, 0.0, -0.316], [-4.858, 2.805, -0.316], [0.0, 0.0, -0.316], [-1.619, 2.805, -0.316], [0.0, 1.87, 0.316], [-4.858, -0.935, 0.316], [-6.478, 1.87, 0.316], [-1.619, 4.675, 0.316], [-3.239, 1.87, 0.316], [0.0, 1.87, 2.296], [-4.858, -0.935, 2.296], [-6.478, 1.87, 2.296], [-1.619, 4.675, 2.296], [-3.239, 1.87, 2.296], [-6.478, 0.0, 2.929], [-3.239, 0.0, 2.929], [-4.858, 2.805, 2.929], [0.0, 0.0, 2.929], [-1.619, 2.805, 2.929], [-6.418, 0.015, 4.937], [-3.248, 0.062, 4.916], [-4.868, 2.786, 4.919], [0.035, -0.016, 4.917], [-1.649, 2.805, 4.888], [0.006, 1.898, 5.375], [-4.797, -0.979, 5.547], [-6.446, 1.876, 5.635], [-1.64, 4.685, 5.433], [-3.257, 1.92, 5.631], [-0.192, 0.112, 7.882], [-4.183, 3.088, 8.974], [-4.697, -1.054, 7.535], [-8.075, -0.886, 7.351], [-3.142, 1.998, 7.624], [-6.621, 1.796, 7.653], [-6.364, -0.237, 7.903], [-1.692, 4.691, 7.396], [-1.473, 2.894, 8.145], [-3.229, 0.129, 8.081], [-6.563, 1.888, 9.718], [-6.272, -0.099, 9.916], [-1.082, 3.104, 10.045], [-3.142, -0.234, 9.977], [-8.208, 3.093, 9.953], [-4.668, -0.224, 11.183], [-7.799, -0.807, 11.114], [-1.584, 4.821, 11.058], [-2.234, 2.241, 11.717], [-4.769, -2.993, 11.475], [-7.27, 2.195, 12.127], [-3.434, 0.927, 13.498], [-0.762, 3.561, 13.491], [-5.988, 0.788, 13.592], [-3.396, 3.83, 13.502], [-5.99, 3.863, 13.538], [-0.766, 0.865, 13.482], [-2.043, 5.095, 15.499], [-7.481, -0.55, 15.524], [-4.746, 2.314, 15.504], [-2.07, 2.287, 15.51], [-7.448, 2.26, 15.411], [-4.738, -0.517, 15.578], [-0.693, 0.868, 17.425], [-6.108, 0.903, 17.449], [-3.392, 3.664, 17.462], [-3.41, 0.893, 17.465], [-0.688, 3.689, 17.423], [-6.103, 3.652, 17.458], [-2.049, 5.088, 19.296], [-7.44, -0.535, 19.372], [-4.751, 2.297, 19.411], [-2.061, 2.306, 19.426], [-7.412, 2.237, 19.483], [-4.753, -0.524, 19.387]]}}], "notes_on_the_results": {"notes": ["in cell 2 the two interfaces together hold much more O than the semiconductor's formula gives, as the search could add and remove atoms; a real contact with less O to draw on could have another barrier", "at electron barriers under 0.37 eV the Fermi level is inside r²SCAN's own conduction band, whose electrons may hold the barrier up", "a negative interface energy may mean that the two crystals gain by reacting, or may come from where a free chemical potential was put in its range. The barrier is that of the arrangements found, and another search could give a different one", "the search could add or remove atoms at the chemical potentials given, as if from a reservoir, and the interface energy includes what that gained; had the two crystals been their only source, with pure elements left over, the same cells would give 1.07 J/m², or less if those elements reacted in turn"]}, "run_times": ["structure search with the learned potential PET-MAD, 2 runs (79 to 126 atoms): 409 to 727 s each on 16 vCPUs (AMD EPYC).", "r²SCAN relaxation in our DFT code, 2 runs (79 to 126 atoms): 215 to 1,044 s each on 16 vCPUs (Intel Xeon).", "r²SCAN single point in our DFT code (79 atoms): 1,030 s on 16 vCPUs (Intel Xeon).", "r²SCAN single point in our DFT code (126 atoms): 207 s on 16 vCPUs (Intel Xeon)."]}